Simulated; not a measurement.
{"formula": "Cs3Tb2YTe6", "space_group": "C2/m", "property": "effective masses", "method": {"name": "r²SCAN+rVV10 without spin–orbit coupling or phonons, as the bare bands' conductivity masses, averaged over each edge's carriers at 300 K", "program": "Our DFT code and BoltzTraP2 26.3.1", "known_error": "We have no test with 4f electrons in the core, and in our tests against HSE06 with spin–orbit coupling, r²SCAN's mean masses were 8% off for the electrons of 12 semiconductors and 13% off for the holes of nine, which were mostly too light."}, "notes": ["A carrier's mass is the harmonic mean over directions.", "The distance to the next band is the least at one k-point, among the states within 0.1 eV of the edge.", "Spin–orbit coupling on its heavy atoms can change the masses markedly.", "Real 4f levels, which are left out, can lie within the gap, and then take the place of a band edge.", "Spin–orbit coupling splits a degenerate valence top, and can make the holes' density-of-states mass lighter.", "Coordinates of k are in the reciprocal axes of the conventional cell.", "The remaining notes are on the crystal's structure and ground state.", "Tb is calculated as trivalent, with its 4f electrons held in the core, so their moment and levels are left out. Its PAW file is pslibrary's, regenerated with an added f projector that was set by agreement with VASP.", "The gap in r²SCAN+rVV10 is typically 20 to 30% too narrow, by our tests.", "With spin–orbit coupling a gap in r²SCAN+rVV10 is usually too narrow, so it needn't be nearer the real one than the gap without.", "The ground state's values with spin–orbit coupling are our DFT code's without it, plus the changes that VASP finds in r²SCAN, since our DFT code can't add it with our PAW files that hold 4f electrons in the core."], "caution": "The crystal's structure or ground state is in some doubt; see the notes after the results.", "values": {"electron_mass_mₑ": 0.46, "electron_masses_by_direction_mₑ": {"along b": 0.41, "along a": 0.41, "normal to the ab plane": 0.6}, "electron_density_of_states_mass_mₑ": 1.2, "effective_density_of_conduction_states_at_300_K_per_cm3": 3.3e+19, "conduction_bottom_at": "zone-boundary point k = (0.5, 0.5, −0.5)", "distance_to_the_next_conduction_band_eV": 0.28, "hole_mass_mₑ": 0.53, "hole_masses_by_direction_mₑ": {"along b": 0.38, "along a": 0.38, "normal to the ab plane": 2.7}, "hole_density_of_states_mass_mₑ": 1.1, "effective_density_of_valence_states_at_300_K_per_cm3": 2.9e+19, "valence_top_at": "Γ", "distance_to_the_next_valence_band_eV": 0.0}, "structure": {"cell": {"a": 7.805, "b": 13.518, "c": 9.232, "beta": 106.37}, "sites": [["Cs", "2a", 0, 0, 0], ["Cs", "4g", 0, 0.3331, 0], ["Tb", "4h", 0, 0.1666, 0.5], ["Y", "2d", 0, 0.5, 0.5], ["Te", "4i", 0.2311, 0, 0.692], ["Te", "8j", 0.2304, 0.3335, 0.6919]], "relaxed_in": "r²SCAN+rVV10", "starting_structure": "a calculated one from the Alexandria database"}, "ground_state": {"method": "r²SCAN+rVV10", "program": "our DFT code", "energy_above_hull_meV_per_atom": 2, "magnetic_order_without_4f_moments": "none"}, "repeats": [{"of": "a calculation of effective masses", "report": ["Carrier masses, on the structure that our DFT code relaxed, by BoltzTraP2 on VASP's bands in r²SCAN+rVV10 without spin–orbit coupling, whose gap is 1.53 eV. They are averaged over the carriers in all of a band edge's valleys at 300 K, with one relaxation time. Below, k is in the reciprocal axes of the conventional cell.", "Electrons, whose edge lies at the zone-boundary point k = (0, 1, 0): 0.41 mₑ along b, 0.41 along a and 0.60 normal to the ab plane, with a harmonic mean of 0.46. Their density-of-states mass, with all bands and valleys, is 1.19 mₑ. At the edge's own wavevector, the next band lies 1.16 eV higher. Among the states within 0.1 eV of the edge, that vertical distance falls to about 0.28 eV.", "Holes, whose edge lies at Γ: 0.38 mₑ along b, 0.38 along a and 2.70 normal to the ab plane, with a harmonic mean of 0.53. Their density-of-states mass, with all bands and valleys, is 1.10 mₑ. Two bands meet at the edge, to within 5 meV.", "Each run chooses its own uniform k-mesh, which here has 108 points, so part of any difference from another run may be the mesh's.", "The f projector that our DFT code uses for Tb was set by agreement with VASP, so the two codes aren't wholly independent here."], "run_times": {"this_calculation": ["BoltzTraP2, band interpolation and Boltzmann transport (12 atoms, 6 bands, 775 irreducible k-points): 18 s on 4 vCPUs (Intel Xeon)."]}}], "notes_on_the_results": {"notes": ["Two bands meet at the valence top, to within 5 meV.", "The remaining notes are on the crystal's structure and ground state.", "The ground state's band edges weren't searched for again with spin–orbit coupling, so its gap with that may be too wide."]}, "run_times": {"this_property": ["Our DFT code, r²SCAN+rVV10 single point with band energies, 6 runs (12 atoms, 3×3×3 k-mesh): from 12 s (bands at 38 k-points) to 40 s (bands at 261 k-points) on 16 vCPUs (Intel Xeon), summing to 3.1 min.", "BoltzTraP2, band interpolation and Boltzmann transport (12 atoms, 6 bands, 775 irreducible k-points): 17 s on 4 vCPUs (Intel Xeon).", "Together these used 52 vCPU-minutes."]}}